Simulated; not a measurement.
{"formula": "TiS", "space_group": "P-6m2", "property": "phonon-limited electrical resistivity", "method": {"name": "An attempt at harmonic phonons and their coupling to the electrons by linear response in r²SCAN, without spin–orbit coupling, and then at the Boltzmann equation, whose result our own script scales to the converged plasma energy", "program": "dft", "known_error": "In our tests it gave 0.35 to 1.6 times the measured resistivities of 37 compounds, and typically 0.85 times. Those runs had passed the checks that this one failed."}, "notes": ["The DFT code relaxed the crystal again in r²SCAN, where its volume is the same. Linear response gave its harmonic phonons and their coupling to the electrons, on a mesh that stands for a supercell 13 Å wide. The electrons' smearing of 0.4 eV, with which the phonons were calculated, can hide a weak charge-density wave."], "caution": "Some of these results are doubtful; see the notes after them.", "values": {"resistivity_300K_microohm_cm": null}, "structure": {"cell": {"a": 3.266, "c": 3.212}, "sites": [["Ti", "1a", 0, 0, 0], ["S", "1d", "1/3", "2/3", 0.5]], "relaxed_in": "r²SCAN", "starting_structure": "a calculated one from the Materials Project"}, "ground_state": {"method": "r²SCAN", "program": "dft", "energy_above_hull_meV_per_atom": 0, "magnetic_order": "none"}, "notes_on_the_results": {"notes": ["No value is given. It is a semimetal or a poor metal, with a plasma energy of 1.3 eV in r²SCAN, whose few carriers depend too much on the functional and the mesh.", "The run's numbers follow all the same. They may be far off.", "By the Boltzmann equation, phonons give a perfect crystal 30.3 μΩ cm at 300 K, as the inverse of its mean conductivity. It is 36.5 in the plane of a and b, and 22.7 along c.", "Carriers, in r²SCAN: a plasma energy of 1.29 eV, 0.15 states per eV per atom at the Fermi level, and a root mean square speed of 0.26 × 10⁶ m/s. The plasma energy is a root mean square over directions.", "Scattering: λ = 0.04, and λ_tr = 0.06 with each collision counted by how much it turns the current. Half of λ_tr comes from phonons under 33.8 meV. The lifetime, by Drude's formula, is 96.8 fs.", "In μΩ cm, the resistivity is 1207 λ_tr over the square of the plasma energy in eV, times 0.86 for how fully 300 K excites the phonons, and times 0.87 for the rest: the current favours the states that scatter least, and the bands change within kT of the Fermi level. With only the temperature and the phonons' excitation changed, as in Ziman's formula, it rises by 0.429% per K at 300 K, and falls to 2.1 μΩ cm at 77 K, where that formula errs high.", "The mean free path, weighted by the current, is 32.5 nm. A square wire 8 nm wide along c, the best of three directions at right angles, would have 79.6 μΩ cm, if its walls scatter every electron diffusely. That isn't converged, so it isn't among the values.", "By Drude's formula, the resistivity is scaled from the plasma energy on the Fermi surface's mesh to the converged one. The mean free path isn't scaled, and its change with the mesh isn't given. With an eighth of the points on the mesh for the Fermi surface, the resistivity comes out 2% higher, and changes by up to 7% along single directions, and the wire's differs by 42%. That is usually mostly the coarser mesh's own error, and no error bar. The full mesh's density of states is within 3% of the converged one. The phonons' own mesh wasn't refined."]}, "run_times": {"this_property": ["r²SCAN single point (2 atoms, 7×7×7 k-mesh): 1 s on 4 vCPUs (Intel Xeon).", "r²SCAN relaxation, 2 runs (2 atoms, 4 steps): 10 s (3,600 k-points) and 20 s (8,400 k-points) on 4 vCPUs (Intel Xeon).", "r²SCAN DFPT electron–phonon coupling with its ground state, Boltzmann resistivity and Eliashberg equations (2 atoms, 12×12×12 k-mesh, 4×4×4 q-mesh, 30×30×30 fine k- and q-mesh): 11 min on 16 vCPUs (Intel Xeon).", "Together these used 2.8 vCPU-hours."]}}